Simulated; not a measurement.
{"formula": "Sr3LaP3", "space_group": "P2_13", "property": "lattice thermal conductivity", "of": {"temperature_K": 600}, "method": {"name": "the phonons' Boltzmann equation with three-phonon, four-phonon and isotope scattering, and wave-like tunnelling between branches, on forces from r²SCAN+rVV10", "program": "The DFT code, phono3py 4.13 and FourPhonon 1.3, with our own scripts for the force constants", "known_error": "In our test of r²SCAN near 300 K on 7 crystals with such strongly damped phonons, it was typically a factor of 1.4 from the measured value, and mostly too low."}, "notes": ["The crystal is taken as perfectly ordered, and any mixing of its elements on one kind of site, as in a solid solution, would usually lower the conductivity, and greatly if their masses differ widely.", "The conductivity is a mean over directions, for the perfect lattice as it is at 0 K, whether or not that survives to this temperature.", "The force constants were fitted to the forces in 50 randomly displaced supercells, with Born charges found by perturbation theory with r²SCAN.", "The strongest bonds set the cubic forces' share, which says little of a loosely held atom.", "The carriers' medians are weighted by the heat that each mode carries, and that of the free path needn't be the product of the other two. These medians follow whichever modes still carry the heat, so more scattering can raise them.", "Branches are counted from the lowest at each wavevector.", "The phonons' mesh has 125 wavevectors, and a listed mode's share of the heat is that of all its equivalent wavevectors together. The modes nearest Γ also stand for the longer waves that the mesh misses, so their shares, and those of the lowest frequencies, depend on the mesh.", "Tunnelling between branches is in the conductivity, and is left out of the shares of the heat and of the medians.", "An element's sites are numbered in the order in which the structure lists them.", "Wavevectors q are in the reciprocal axes of the conventional cell.", "The remaining notes are on the crystal's structure and ground state.", "The gap in r²SCAN+rVV10 is typically 20 to 30% too narrow, by our tests."], "caution": "Some of these results are doubtful; see the notes after them.", "structure": {"cell": {"a": 9.18}, "sites": [["Sr", "4a", 0.0658, 0.0658, 0.0658], ["Sr", "4a", 0.5692, 0.5692, 0.5692], ["Sr", "4a", 0.8138, 0.8138, 0.8138], ["La", "4a", 0.3126, 0.3126, 0.3126], ["P", "12b", 0.0079, 0.2505, 0.3783]], "relaxed_in": "r²SCAN+rVV10", "starting_structure": "a guess, made by putting other elements into another crystal's structure, and relaxing or resizing it with learned potentials"}, "values": {"conductivity_W_per_m_K": 1.1, "isotopically_pure_conductivity_W_per_m_K": 1.1, "conductivity_in_100_nm_grains_W_per_m_K": 0.95, "frequency_below_which_heat_is_carried_in_100_nm_grains_cm-1": {"50%": 44, "90%": 118}, "percent_of_heat_by_the_lowest_three_branches_in_100_nm_grains": 68, "lattice_thermal_diffusivity_mm2_per_s": 0.73, "isochoric_heat_capacity_MJ_per_m3_K": 1.48, "heat_carriers": {"median_free_path_nm": 13, "median_speed_km_per_s": 2.2, "median_lifetime_ps": 4.7, "percent_of_heat_capacity_that_carries_half_the_heat": 0.79}, "frequency_below_which_heat_is_carried_cm-1": {"50%": 43, "90%": 109}, "percent_of_heat_by_frequency_cm-1": {"0 to 20": 15, "20 to 40": 31, "40 to 60": 30, "60 to 80": 8, "80 to 100": 3, "100 to 120": 5, "120 to 140": 5, "over 140": 3}, "percent_of_heat_by_branch": {"1": 28, "2": 23, "3": 22, "4": 3, "5": 1, "6": 1, "7 to 84": 22}, "modes_that_carry_the_most_heat": [{"branch": 3, "at": "q = (1/5, 0, 0)", "equivalent_wavevectors": 6, "frequency_cm-1": 35, "speed_km_per_s": 4.5, "lifetime_ps": 6.5, "percent_of_heat": 8.1}, {"branch": 2, "at": "q = (1/5, 0, 0)", "equivalent_wavevectors": 6, "frequency_cm-1": 17, "speed_km_per_s": 2.3, "lifetime_ps": 24, "percent_of_heat": 7.6}, {"branch": 1, "at": "q = (1/5, 0, 0)", "equivalent_wavevectors": 6, "frequency_cm-1": 17, "speed_km_per_s": 2.3, "lifetime_ps": 23, "percent_of_heat": 7.5}, {"branch": 3, "at": "q = (1/5, 1/5, 0)", "equivalent_wavevectors": 12, "frequency_cm-1": 44, "speed_km_per_s": 3.8, "lifetime_ps": 4.9, "percent_of_heat": 7.5}, {"branch": 1, "at": "q = (1/5, 1/5, 0)", "equivalent_wavevectors": 12, "frequency_cm-1": 24, "speed_km_per_s": 2.2, "lifetime_ps": 13, "percent_of_heat": 6.7}, {"branch": 2, "at": "q = (1/5, 1/5, 0)", "equivalent_wavevectors": 12, "frequency_cm-1": 31, "speed_km_per_s": 2.8, "lifetime_ps": 6.1, "percent_of_heat": 5.0}, {"branch": 1, "at": "q = (2/5, 1/5, 1/5)", "equivalent_wavevectors": 24, "frequency_cm-1": 44, "speed_km_per_s": 2.2, "lifetime_ps": 3.9, "percent_of_heat": 3.1}, {"branch": 3, "at": "q = (1/5, 1/5, 1/5)", "equivalent_wavevectors": 8, "frequency_cm-1": 51, "speed_km_per_s": 3.4, "lifetime_ps": 4.2, "percent_of_heat": 3.1}], "heat_capacity_weighted_anharmonic_linewidth_percent_of_frequency": 4.3, "cubic_forces_at_classical_thermal_displacements_percent_of_harmonic": 23, "four_phonon_percent_of_heat_carrying_phonons_scattering": 13, "tunnelling_percent_of_conductivity": 28}, "ground_state": {"method": "r²SCAN+rVV10", "program": "dft", "energy_above_hull_meV_per_atom": 7, "magnetic_order": "none"}, "notes_on_the_results": {"notes": ["The conductivity would be 11% higher without four-phonon scattering, and unchanged in the relaxation-time approximation.", "Our own correction for the longest sound waves, which phono3py's mesh samples poorly, gives 13% of the conductivity.", "The grains' walls are taken to scatter every phonon. The conductivity in grains includes 0.31 W/(m K) of tunnelling, which was calculated again with the walls' scattering added to the modes' widths.", "Tunnelling isn't calculated again for the mean values without four-phonon scattering and with one isotope of each element, but is held at 0.31 W/(m K).", "By the fitted force constants, the lowest optical mode at Γ is 56 cm⁻¹, with 59% of its kinetic energy on La and 33% on Sr (30% on Sr3); and the lowest mode of the waves that double the cell, at X, is 40 cm⁻¹, moving the atoms mostly across the wavevector, with 49% of its kinetic energy on Sr (20% on Sr3 and 14% on Sr2), 37% on La and 14% on P. Under 40 cm⁻¹ the fit can be off by tens of cm⁻¹, and can hide a weak instability. A mode can be low because its atoms are heavy, so these shares needn't show which atom is held most loosely.", "At 600 K its phonons are strongly damped. Heat then also shifts their frequencies, which is left out, and can change the value by a third or more.", "A separate calculation of its harmonic spectrum, by frozen waves, found no imaginary mode at its own wavevectors.", "The remaining notes are on the crystal's structure and ground state.", "The crystal lies 7 meV per atom above another structure of this formula, one from our own calculations in space group R3c."]}, "run_times": {"this_property": ["Drawing of randomly displaced supercells: 2 s on 4 vCPUs (AMD EPYC).", "r²SCAN+rVV10 single point, 54 runs: from 20 s (112 atoms, 2 k-points) to 1.8 min (140 atoms, 2×2×2 k-mesh) on 16 vCPUs (AMD EPYC), summing to 31 min.", "r²SCAN DFPT permittivity and Born charges with their ground state (28 atoms, 3×3×3 k-mesh, further k-points of its own for the field's response): 30 s on 16 vCPUs (AMD EPYC).", "phono3py and FourPhonon, phonon Boltzmann transport with three-phonon scattering and randomly sampled four-phonon processes, after a fit of force constants to given forces (28 atoms, 125 three-phonon q-points): 2.7 min on 16 vCPUs (AMD EPYC).", "Together these used 9.2 vCPU-hours."]}}